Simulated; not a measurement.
{"formula": "Cs2CuCmBr6", "space_group": "Fm-3m", "property": "magnetic ground state among collinear orders", "method": {"name": "r²SCAN+rVV10", "program": "dft", "known_error": "On compounds of Ce, Yb and the actinides in our tests, it told rightly whether a magnet has a net moment or is an antiferromagnet in 29 of 41, and gave moments to 30 of 43 that have no magnetic order."}, "notes": ["The moments are spins alone, and a site's is that within a sphere whose radius is about 0.4 of its atom's shortest bond.", "The values with spin–orbit coupling rest on a further run, with no atom moved and the spins started along c. All the others leave it out.", "Nearly all the compounds of Cm from which the hull is built are copies of like elements' compounds, so a missing competing phase is likelier than usual.", "r²SCAN binds monovalent Cu in halides too weakly against divalent Cu and the metal, by 0.3 to 0.5 eV for each Cu atom in our tests against measurement. So it makes the real CuCl, CuBr and CuI unstable, and halides with less Cu too stable.", "The gap of a halide in r²SCAN+rVV10 is typically 25 to 35% too narrow, by our tests.", "With spin–orbit coupling a gap in r²SCAN+rVV10 is usually too narrow, so it needn't be nearer the real one than the gap without."], "caution": "Some of these results are doubtful; see the notes after them.", "values": {"magnetic_order": "antiferromagnetic", "kind_of_order_is_decided_in_this_method": true, "net_moment_μB_per_formula_unit": 0.0, "site_moments_μB": {"Cm": [6.71, -6.71]}, "with_spin_orbit": {"sizes_of_spin_moments_μB": {"Cm": 6.55}}, "without_it_on_the_same_k_points": {"sizes_of_spin_moments_μB": {"Cm": 6.71}}, "list_of_orders": [{"order": "the ground state's order (spins opposed in 2/3 of the Cm–Cm pairs at 7.76 Å)", "energy_meV_per_magnetic_atom": -0.7}, {"order": "spins opposed in half of the Cm–Cm pairs at 7.76 Å", "energy_meV_per_magnetic_atom": -0.6}, {"order": "parallel spins", "energy_meV_per_magnetic_atom": 0}]}, "structure": {"cell": {"a": 10.969}, "sites": [["Cs", "8c", 0.25, 0.25, 0.25], ["Cu", "4a", 0, 0, 0], ["Cm", "4b", 0.5, 0.5, 0.5], ["Br", "24e", 0.2416, 0, 0]], "relaxed_in": "r²SCAN+rVV10", "starting_structure": "a guess, made by putting other elements into another crystal's structure, with its cell estimated from like compounds, by learned potentials and a fit to DFT's volumes"}, "ground_state": {"method": "r²SCAN+rVV10", "program": "dft", "energy_above_hull_meV_per_atom": 29}, "notes_on_the_results": {"notes": ["By their coarse meshes of k-points, the list's energies can be several meV off.", "Spins are opposed in 2/3 of the Cm–Cm pairs at 7.76 Å and in none at 10.97 Å. The spins form alternating (100) layers, 5.5 Å apart. With its spins parallel, the net moment is 7.00 μB per formula unit, which counts the spin outside the spheres too. The spins lie 7.8 Å or more apart and hardly couple, so they would be paramagnetic at all but the lowest temperatures.", "This is the lowest state found from three collinear starts. The list's distances and energies, per Cm, are from rougher runs with fewer k-points, on the structure relaxed from parallel spins. With the full k-points, and relaxed only where that promised a gain, this state lies 0.6 meV per Cm below parallel spins. Relaxing this order promised next to no gain, so its structure is the one to which the parallel start relaxed."]}}